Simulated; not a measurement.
{"formula": "CaAgVO4", "space_group": "P2_1/m", "property": "relaxed structure and formation energy", "method": {"name": "r²SCAN", "program": "dft", "known_error": "On oxides and halides in our tests, it missed measured formation enthalpies by 0.07 eV per atom and volumes by 1% on average. Its competing phases and elements may have used any of our builds. Put on one zero, their energies agreed within 0.13 meV per atom in nine of ten, but about one magnetic run in fifty ended in another state."}, "notes": ["A learned potential took the relaxation's first steps, and DFT finished it. No distortion of lower symmetry was looked for, except any that an order of spins or orbitals brings, so the crystal may be unstable against one.", "The hull is built from a list of measured and predicted phases of these elements, in the same method. Most of those were relaxed by a learned potential and then loosely by DFT, which in a few left the potential's cell as it was.", "In our tests the cohesive energies of 22 transition metals missed by 0.4 eV per atom on average, and a compound carries its elements' errors in proportion.", "A label such as O1 counts that element's sites, in the structure's order.", "The formation energy is relative to fcc Ag, fcc Ca, bcc V and O₂ molecules.", "r²SCAN puts Cu's and Ag's filled d levels too high, so such a compound's gap is typically 0.8 to 1.5 eV too narrow, and can close."], "caution": "Some of these results are doubtful; see the notes after them.", "structure": {"cell": {"a": 6.078, "b": 5.947, "c": 6.743, "beta": 86.37}, "sites": [["Ag", "2e", -0.0199, 0.25, 0.1204], ["Ca", "2e", 0.6714, 0.25, 0.577], ["V", "2e", 0.1702, 0.25, 0.649], ["O", "2e", 0.0583, 0.25, 0.4244], ["O", "2e", 0.9368, 0.25, 0.8139], ["O", "4f", 0.3438, 0.0265, 0.6649]], "relaxed_in": "r²SCAN", "before_relaxation": {"source": "a calculated one from the Alexandria database", "space_group": "P2_1/m", "cell": {"a": 6.131, "b": 6.237, "c": 6.849, "beta": 94.14}, "sites": [["Ag", "2e", 0.0103, 0.25, 0.1118], ["Ca", "2e", 0.6796, 0.25, 0.5585], ["V", "2e", 0.1912, 0.25, 0.6464], ["O", "2e", 0.0424, 0.25, 0.4202], ["O", "2e", 0.9732, 0.25, 0.8056], ["O", "4f", 0.3693, 0.0345, 0.6604]]}}, "values": {"formation_energy_eV_per_atom": -2.323, "energy_above_hull_meV_per_atom": 88, "cohesive_energy_eV_per_atom": 5.32, "band_gap_eV": 3.11, "gap_is_direct": false, "least_direct_gap_eV": 3.18, "density_g_per_cm3": 3.59, "volume_Å3_per_atom": 17.37, "magnetic_order": "none", "dimensions_of_bonding": 3, "is_polar": false, "nearest_neighbours_Å": {"V–O": 1.7, "Ag–O": 2.1, "Ca–O": 2.32}, "neighbours": {"Ag": "4 O (1 at 2.10, 1 at 2.13 and 2 at 2.88 Å, the nearest two 174° apart) [AgO₄, with angles of 70, 73, 112 and 174°; 2 more O at 3.05 Å]", "Ca": "6 O at 2.32 to 2.51 Å", "V": "4 O (3 at 1.70 and 1 at 1.75 Å) [VO₄ tetrahedron, angles 102 to 116°]", "O1": "1 V at 1.70 Å, 1 Ag at 2.13 Å (V–O–Ag 169°) and 1 Ca at 2.51 Å", "O2": "1 V at 1.75 Å, 1 Ag at 2.10 Å and 1 Ca at 2.34 Å", "O3": "1 V at 1.70 Å, 2 Ca at 2.32 and 2.44 Å and 1 Ag at 2.88 Å"}, "shortest_distances_of_other_pairs_Å": {"Ca–V": 3.05, "Ag–V": 3.31, "Ag–Ag": 3.39, "Ag–Ca": 3.5, "Ca–Ca": 3.81}, "lowest_mixture_of_other_formulas": [{"formula": "Ca2V2O7", "space_group": "P-1", "share_of_atoms": 0.786, "formation_energy_eV_per_atom": -3.016, "structure_is_from": "the Materials Project"}, {"formula": "Ag2O", "space_group": "Pn-3m", "share_of_atoms": 0.214, "formation_energy_eV_per_atom": -0.148, "structure_is_from": "the Materials Project"}], "energy_above_that_mixture_meV_per_atom": 78}, "measured": ["Measured on CaVAgO4 (Pnma): volume 13.83 Å³/atom (diffraction)."], "notes_on_the_results": {"notes": ["In a separate calculation of its elastic constants at 0 K, a strain lowered the structure's energy, so it came out mechanically unstable. These values are for it undistorted.", "Through its 4 O, Ag shares a face with 1 Ca, and corners with 3 Ca and 4 V. Through its 6 O, Ca shares a face with 1 Ag, edges with 2 Ca and 2 V, and corners with 3 Ag and 2 V. Through its 4 O, V shares edges with 2 Ca, and corners with 4 Ag and 2 Ca.", "The crystal lies 88 meV per atom above another structure of this formula, in space group Pnma. That structure has a formation energy of −2.412 eV per atom and 13.8 Å³ per atom, and is listed with 28 atoms in its primitive cell. On its own mesh of k-points, that structure's gap is 2.7 eV in r²SCAN. The Materials Project or the COD lists a sample in that space group.", "No moments survive from a start with parallel spins.", "The band gap is indirect, from a point near k = (0.5, 0.32, 0) to the zone-boundary point k = (0.5, 0, 0). The least direct gap lies at the zone-boundary point k = (0.5, 0, 0). Here k is in the reciprocal axes of the conventional cell."]}, "run_times": {"relaxation_and_ground_state": ["The learned potential PET-OMat, first guess at the structure, which DFT may not use (14 atoms): 11 s on 4 vCPUs (AMD EPYC).", "r²SCAN single point, 2 runs (14 atoms): 16 s (36 k-points, spin-polarised) and 25 s (160 k-points) on 4 vCPUs (AMD EPYC).", "r²SCAN relaxation, 2 runs (14 atoms): 8 s (40 k-points, 2 steps) and 9 s (36 k-points, 10 steps) on 16 vCPUs (AMD EPYC).", "r²SCAN single point with band energies (14 atoms, 40 k-points, bands at 104 k-points): 11 s on 16 vCPUs (AMD EPYC).", "r²SCAN single point with band energies, 2 runs (14 atoms, 40 k-points): 14 s (bands at 15 k-points) and 22 s (bands at 45 k-points) on 4 vCPUs (AMD EPYC).", "Together these used 13 vCPU-minutes."]}}